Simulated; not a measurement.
{"formula": "Al2SeO6", "space_group": "Pnnm", "property": "dielectric response", "method": {"name": "r²SCAN perturbation theory, at 0 K", "program": "dft", "known_error": "In our tests against measurements, in r²SCAN, electronic permittivities of main-group and closed-shell compounds were typically 4% too high (65 crystals), and static ones under 20 were 4% off (85, mostly measured at room temperature)."}, "notes": ["The indices and the reflectance, at normal incidence, hold well below the gap and above the vibrations, and the polarisability is by Clausius and Mossotti's relation. A single permittivity is a mean over directions, and the single index and the reflectance follow from the mean electronic permittivity. The principal indices are listed lowest first, and the birefringence is their spread.", "Tensors have x along a and y in the plane of a and b, and a Born tensor is that of the atom at its site's listed position, with a row for each direction of the field. An element's sites are numbered in the structure's order.", "The listed frequencies are harmonic, at Γ and transverse, with each degenerate set given once. Stability away from Γ wasn't calculated.", "The remaining notes are on the crystal's structure and ground state.", "The gap in r²SCAN is typically 20 to 30% too narrow, by our tests."], "values": {"static_permittivity": 9.05, "electronic_permittivity": 3.42, "ionic_permittivity": 5.64, "refractive_index": 1.85, "principal_refractive_indices": [1.767, 1.879, 1.895], "birefringence": 0.128, "reflectance_below_the_gap": 0.089, "electronic_polarisability_Å3_per_formula_unit": 9.02, "static_permittivity_tensor": [[6.73, 0, 0], [0, 9.69, 0], [0, 0, 10.7]], "electronic_permittivity_tensor": [[3.12, 0, 0], [0, 3.59, 0], [0, 0, 3.53]], "born_charges_e": [{"site": "Al", "mean": 3.09, "tensor": [[2.75, 0.32, 0], [-0.09, 3.3, 0], [0, 0, 3.23]]}, {"site": "Se", "mean": 4.68, "tensor": [[4.14, 0.39, 0], [0.29, 4.76, 0], [0, 0, 5.15]]}, {"site": "O1", "mean": -1.68, "tensor": [[-1.22, 0.12, 0], [-0.13, -2.01, 0], [0, 0, -1.81]]}, {"site": "O2", "mean": -1.88, "tensor": [[-1.8, 0.16, -0.64], [0.09, -1.84, -0.3], [-0.57, -0.18, -2.0]]}], "infrared_active_frequencies_cm-1": [181, 199, 311, 320, 368, 397, 402, 431, 436, 470, 505, 527, 543, 567, 594, 638, 694, 707, 743, 776, 782], "permittivity_that_each_adds": [0.01, 0.01, 0.11, 0.46, 0.12, 0.04, 1.08, 0.24, 0.61, 0.39, 0.6, 1.01, 0.21, 0.01, 0.0, 0.29, 0.19, 0.11, 0.11, 0.05, 0.0], "other_optical_frequencies_cm-1": [172, 250, 272, 304, 309, 340, 388, 389, 409, 414, 447, 450, 453, 453, 460, 467, 518, 521, 529, 609, 637, 661, 665, 683, 687, 712, 752, 761, 775, 842], "highest_polar_longitudinal_frequency_cm-1": 879}, "structure": {"cell": {"a": 4.474, "b": 4.775, "c": 7.928}, "sites": [["Al", "4e", 0, 0, 0.1912], ["Se", "2c", 0, 0.5, 0], ["O", "4g", 0.1995, 0.1852, 0], ["O", "8h", 0.2257, 0.6632, 0.163]], "relaxed_in": "r²SCAN", "starting_structure": "a calculated one from the Alexandria database"}, "ground_state": {"method": "r²SCAN", "program": "dft", "energy_above_hull_meV_per_atom": 38, "magnetic_order": "none"}, "notes_on_the_results": {"notes": ["Of the 5.64 that the ions add to the mean permittivity, 1.08 comes from the vibration at 402 cm⁻¹ (kinetic energy 68% O and 32% Se), 1.01 from that at 527 cm⁻¹ (52% O, 32% Se and 16% Al) and 0.61 from that at 436 cm⁻¹ (73% Al and 18% Se). The lowest vibration that adds 0.1 or more is at 311 cm⁻¹ (51% Al and 41% Se), and adds 0.11. The polar vibrations' mean frequency, weighted by what each adds and taken over inverse squares, is 448 cm⁻¹.", "The lowest optical vibration's kinetic energy is 68% O and 32% Al, and the highest one's 81% O and 19% Al.", "The structure's symmetry forbids piezoelectricity."]}, "run_times": {"this_property": ["r²SCAN DFPT Γ-point phonons, permittivity and Born charges with their ground state (18 atoms, 75 k-points, further k-points of its own for the field's response): 29 s on 16 vCPUs (AMD EPYC)."]}}